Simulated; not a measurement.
{"formula": "Cu2BeSnS4", "space_group": "I-42m", "property": "Seebeck coefficient against doping and temperature", "of": {"carriers": "holes"}, "method": {"name": "Boltzmann equation at a constant relaxation time, on HSE06's bands with spin–orbit coupling, as our own script fitted them to its levels and r²SCAN's", "program": "The DFT code and BoltzTraP2 26.3.1", "known_error": "In our tests on 16 doped crystals with gaps under 1 eV in r²SCAN, it missed 66 measured coefficients by 20 μV/K in the median, and nine in ten by under 70."}, "notes": ["Each mass is that of one parabolic band with as many holes and the same conductivity or Seebeck coefficient.", "The values without an axis are for grains of all orientations side by side.", "While one sign of carrier conducts, the coefficient depends on how the relaxation time changes with energy, and not on its length. The second set of values has scattering in proportion to the density of states, which in doped crystals missed measurements by more, nearly always falling short, and sometimes had the wrong sign.", "Doping only moves the Fermi level in the static crystal's bands, which is crude at 10²¹ per cm³. Phonon drag and polarons are left out, and whether the crystal can be so doped or so heated isn't calculated.", "The remaining notes are on the crystal's structure and ground state.", "r²SCAN puts Cu's and Ag's filled d levels too high, so such a compound's gap is typically 0.6 to 1.1 eV too narrow, and can close."], "caution": "Some of these results are doubtful; see the notes after them.", "structure": {"cell": {"a": 5.23, "c": 10.712}, "sites": [["Cu", "4d", 0, 0.5, 0.25], ["Be", "2a", 0, 0, 0], ["Sn", "2b", 0, 0, 0.5], ["S", "8i", 0.2243, 0.2243, 0.1255]], "relaxed_in": "r²SCAN", "starting_structure": "a calculated one, made by putting other elements into a structure from the Materials Project or the Crystallography Open Database and relaxing it with the learned potential PET-OMat"}, "values": {"net_doping_per_cm3": [1e+18, 1e+19, 1e+20, 1e+21], "seebeck_coefficient_microvolt_per_K": {"300 K": [534, 337, 155, 55], "600 K": [636, 438, 248, 109], "900 K": [696, 510, 317, 156]}, "seebeck_coefficient_with_scattering_by_density_of_states_microvolt_per_K": {"300 K": [472, 278, 106, 16], "600 K": [565, 367, 178, 39], "900 K": [539, 424, 231, 70]}, "seebeck_coefficient_by_axis_microvolt_per_K": {"a": {"300 K": [536, 339, 157, 55], "600 K": [638, 440, 250, 111], "900 K": [696, 513, 320, 160]}, "c": {"300 K": [528, 332, 151, 54], "600 K": [631, 434, 244, 105], "900 K": [695, 503, 310, 147]}}, "conductivity_over_relaxation_time_1e18_per_ohm_m_s": {"300 K": [0.04, 0.4, 3.8, 28], "600 K": [0.035, 0.35, 3.4, 27], "900 K": [0.031, 0.3, 3.0, 26]}, "conductivity_over_relaxation_time_by_axis_1e18_per_ohm_m_s": {"a": {"300 K": [0.04, 0.4, 3.9, 30], "600 K": [0.036, 0.36, 3.5, 29], "900 K": [0.032, 0.31, 3.1, 27]}, "c": {"300 K": [0.039, 0.39, 3.6, 26], "600 K": [0.033, 0.33, 3.1, 25], "900 K": [0.028, 0.28, 2.7, 23]}}, "undoped_seebeck_coefficient_microvolt_per_K": {"600 K": -425, "900 K": -280}, "undoped_seebeck_coefficient_with_scattering_by_density_of_states_microvolt_per_K": {"600 K": -924, "900 K": -605}, "undoped_seebeck_coefficient_by_axis_microvolt_per_K": {"a": {"600 K": -513, "900 K": -362}, "c": {"600 K": -114, "900 K": 58}}, "undoped_conductivity_over_relaxation_time_1e18_per_ohm_m_s": {"600 K": 6.4e-05, "900 K": 0.0055}, "undoped_conductivity_over_relaxation_time_by_axis_1e18_per_ohm_m_s": {"a": {"600 K": 7.5e-05, "900 K": 0.0066}, "c": {"600 K": 4.2e-05, "900 K": 0.0032}}, "undoped_carriers_of_each_sign_per_cm3": {"600 K": 530000000000000.0, "900 K": 5.5e+16}, "fermi_level_below_the_valence_band_top_eV": {"300 K": [-0.09, -0.03, 0.05, 0.22], "600 K": [-0.25, -0.13, 0.0, 0.2], "900 K": [-0.43, -0.25, -0.07, 0.17]}, "conductivity_mass_in_electron_masses": {"300 K": [0.71, 0.71, 0.74, 0.99], "600 K": [0.81, 0.81, 0.84, 1.0], "900 K": [0.93, 0.93, 0.95, 1.1]}, "seebeck_mass_in_electron_masses": {"300 K": [1.4, 1.4, 1.4, 1.8], "600 K": [1.5, 1.5, 1.5, 2.0], "900 K": [1.8, 1.8, 1.8, 2.2]}, "highest_power_factor_over_relaxation_time_1e10_W_per_m_K2_s": {"300 K": 9.3, "600 K": 33, "900 K": 62}, "doping_at_that_power_factor_per_cm3": {"300 K": 1e+20, "600 K": 1e+21, "900 K": 1e+21}, "seebeck_coefficient_at_that_power_factor_microvolt_per_K": {"300 K": 137, "600 K": 109, "900 K": 156}, "gap_of_these_bands_eV": 1.16}, "ground_state": {"method": "r²SCAN", "program": "dft", "energy_above_hull_meV_per_atom": 26, "magnetic_order": "none"}, "notes_on_the_results": {"notes": ["The bands are r²SCAN's, corrected by a fit to HSE06's own levels at 53 k-points. Near the edges the fit misses a point that is left out of it by about 3 meV, on average.", "The bands have a gap of 1.16 eV, against a gap of 0.33 eV in r²SCAN with spin–orbit coupling.", "Within 0.3 eV of their top, the valence bands have maxima at Γ (one valley) and at Γ (one valley, 0.01 eV lower).", "The sums count the calculated bands' states within 1.2 eV of the band edges, with BoltzTraP2's limit on the Fermi function's argument (fd._FD_XMAX) set to 60. For the second set, our script finds the mean squared velocity at each energy in bins of 0.005 meV, on up to eight randomly shifted k-meshes.", "BoltzTraP2 interpolated the bands from 186 k-points that symmetry leaves distinct, and misses further points near the edges by about 1 meV. As a check, the sums were repeated with those further points in the interpolation, with other random shifts. That changes the given tables of Seebeck coefficients and conductivities by 1% or less, with a coefficient's size taken as at least 86 μV/K and at most 500.", "The undoped crystal's own electrons and holes change the coefficient by 10 μV/K or more up to 10¹⁸ per cm³ at 900 K, and the second set's often at heavier doping and lower temperature too. Those values hang on the gap, and on giving electrons and holes the same relaxation time.", "The undoped values hang on the gap, and the coefficient above all on the assumption that electrons and holes have the same relaxation time. At 600 and 900 K they hold only for a perfect crystal, since a real one's defects can outnumber so few carriers. At 300 K so few carriers cross the gap that they aren't given.", "The highest power factor is sought among the dopings of 10¹⁷ to 10²¹ per cm³ that give the coefficient the carriers' own sign, and leave the Fermi level within 0.5 eV of the gap. At 600 and 900 K it is still rising at one of those limits."]}, "run_times": {"this_property": ["r²SCAN+SOC single point with band energies, 4 runs (8 atoms, 147 k-points): from 12 s (bands at 41 k-points) to 25 s (bands at 106 k-points) on 16 vCPUs (AMD EPYC), summing to 66 s.", "r²SCAN+SOC single point with band energies, 3 runs (8 atoms, 147 k-points): from 23 s (bands at 7 k-points) to 36 s (bands at 8 k-points) on 4 vCPUs (AMD EPYC), summing to 87 s.", "Gaussian-process model of a hybrid's correction to the bands, 3 runs: 2 to 3 s each on 4 vCPUs (AMD EPYC), summing to 7 s.", "HSE06+SOC single point with band energies, 2 runs (8 atoms, 32 k-points, light settings): 98 s (bands at 20 k-points) and 3.0 min (bands at 25 k-points) on 16 vCPUs (AMD EPYC).", "BoltzTraP2, band interpolation and Boltzmann transport, 2 runs (8 atoms, 8 bands): 29 s (186 irreducible k-points) and 32 s (218 irreducible k-points) on 4 vCPUs (AMD EPYC).", "BoltzTraP2, band interpolation and search for valleys (8 atoms, 8 bands, 186 irreducible k-points): 12 s on 4 vCPUs (AMD EPYC).", "Together these used 1.7 vCPU-hours."]}}